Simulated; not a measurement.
{"formula": "Zn4B6O12Te", "space_group": "I-43m", "property": "refractive index and optical absorption", "method": {"name": "r²SCAN by independent particles, moved to HSE06's gap, without excitons, local fields, phonons or spin–orbit coupling", "program": "dft", "known_error": "In our tests on 54 crystals with direct gaps over 1.2 eV, it missed the refractive index measured below the gap by 3% on average, while Abbe numbers were about a quarter too high, and absorption near the edge was often only half the measured."}, "notes": ["The onsets share the error of HSE06's gap. In our tests on 19 crystals other than halides to which it gave over 6 eV, HSE06 missed the measured gap, mostly an edge of absorption, by 0.65 eV on average, and was usually too narrow.", "The remaining notes are on the crystal's structure and ground state.", "The gap in r²SCAN is typically 20 to 30% too narrow, by our tests.", "With spin–orbit coupling a gap in r²SCAN is usually too narrow, so it needn't be nearer the real one than the gap without."], "caution": "Some of these results are doubtful; see the notes after them.", "structure": {"cell": {"a": 7.751}, "sites": [["Zn", "8c", 0.1872, 0.1872, 0.1872], ["B", "12d", 0.25, 0.5, 0], ["O", "24g", 0.145, 0.145, 0.4334], ["Te", "2a", 0, 0, 0]], "relaxed_in": "r²SCAN", "starting_structure": "a guess, made by putting other elements into another crystal's structure, and relaxing or resizing it with learned potentials"}, "values": {"refractive_index_at_long_wavelengths": 1.85, "electronic_permittivity": 3.41, "refractive_index_at_589_nm": 1.87, "abbe_number": 46, "onset_of_direct_absorption_at_1_per_μm_eV": 6.06, "onset_above_band_gap_eV": 0.01, "onset_of_direct_absorption_at_10_per_μm_eV": 6.6, "direct_absorption_at_589_nm_per_μm": 0, "efficiency_of_an_ideal_solar_cell_0.5_μm_thick_by_direct_absorption_percent": 0.0}, "ground_state": {"method": "r²SCAN", "program": "dft", "energy_above_hull_meV_per_atom": 1, "magnetic_order": "none"}, "notes_on_the_results": {"notes": ["Every transition is moved up by 0.93 eV, which makes the least direct gap 6.05 eV, as in HSE06. That is also its band gap.", "The transition across r²SCAN's least direct gap, at Γ, is allowed: its Kane energy 2|p|²/m is 7.13 eV, as a mean over polarisations. That is summed over the 3 transitions within about 0.03 eV of the lowest.", "Up to 13 eV, the mean ε₂, smoothed, has peaks of 5.7 at 7.4 eV, 5.0 at 9.2 eV and 2.4 at 10.1 eV.", "Spin–orbit coupling, which is left out, narrows the least direct gap by 0.15 eV, and may move the onsets by as much."]}, "run_times": {"this_property": ["HSE06 single point with band energies (23 atoms, 3×3×3 k-mesh, bands at 4 k-points): 34 s on 16 vCPUs (AMD EPYC).", "r²SCAN single point with independent-particle optics, 2 runs (23 atoms, 5×5×5 k-mesh): 19 s (1 k-point for the optics, 39 empty bands) and 2.3 min (57 empty bands) on 4 vCPUs (AMD EPYC).", "Together these used 20 vCPU-minutes."]}}